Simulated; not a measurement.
{"formula": "Hf2Zr2O", "space_group": "P4/mmm", "property": "optical response and colour of a metal", "method": {"name": "r²SCAN", "program": "dft", "known_error": "In our tests on 21 metals, its reflectance near 633 nm missed the measured one by 4 percentage points in the median, but by 19 to 28 in copper, TiN and AuAl₂, and in an earlier test by 38 in VN."}, "notes": ["The spectrum is that of independent particles, without local fields or spin–orbit coupling. The free electrons' damping isn't calculated, but taken as 0.1 eV. The transitions between bands are smeared by 0.1 eV, and their lifetimes, which would smooth peaks and dips, are left out.", "A reflectance is a flat surface's at normal incidence, and the colour is that of its mirror reflection in daylight. They and ε are means over polarisations. The film is free-standing and has that mean ε, and the sunlight is AM1.5G. The sphere is far smaller than the wavelength, and a value for a range is a mean over photon energy.", "The lowest plasmon is taken as the first energy at which ε₁ rises through zero with an ε₂ under 2, or under 5 if that zero is sharp. The strongest peak of energy loss can lie far higher. Over 8 eV ε₁ often grazes zero, so the plasmon can be many eV wide, and another zero could have counted. Its energy hasn't been tested against measurement."], "structure": {"cell": {"a": 4.562, "c": 4.44}, "sites": [["Hf", "1a", 0, 0, 0], ["Hf", "1c", 0.5, 0.5, 0], ["Zr", "2e", 0, 0.5, 0.5], ["O", "1b", 0, 0, 0.5]], "relaxed_in": "r²SCAN", "starting_structure": "a calculated one from the Alexandria database"}, "values": {"unscreened_plasma_energy_of_free_electrons_eV": 4.57, "least_unscreened_plasma_energy_over_polarisations_eV": 4.5, "polarisation_of_plasmon_and_onset": "none, as they are those of the mean ε", "lowest_plasmon_eV": 15.11, "interband_onset_eV": null, "reflectance_percent": {"450 nm": 59, "550 nm": 61, "633 nm": 58, "650 nm": 57}, "permittivity_at_633_nm": {"ε1": 2.9, "ε2": 29}, "interband_ε2": {"0.5 eV": 24, "0.75 eV": 35, "1 eV": 33, "1.25 eV": 28, "1.5 eV": 24, "2 eV": 29, "3 eV": 13, "5 eV": 8.0}, "colour_CIELAB": {"L*": 82, "a*": -1, "b*": 1, "C*": 2}, "sunlight_absorbed_by_an_opaque_piece_percent": 41, "daylight_through_a_10_nm_film_percent": 17, "width_of_hyperbolic_range_eV": 0.0, "absorption_of_a_small_sphere_in_water_um2_per_um3": {"400 to 700 nm": 13, "700 to 1350 nm": 4.9}, "mean_interband_ε2_from_800_to_2500_nm": 30}, "ground_state": {"method": "r²SCAN", "program": "dft", "energy_above_hull_meV_per_atom": 55, "magnetic_order": "none"}, "notes_on_the_results": {"notes": ["The free electrons' plasma energy is 4.57 eV (4.6 across c and 4.5 along c). The mean ε₁ first rises through zero at 0.75 eV, but with an ε₂ of 40 that is too damped to count as a plasmon. The lowest zero that is sharp, or has little loss, is the plasmon at 15.11 eV.", "Up to 8 eV, the mean ε₂ of the transitions between bands has local peaks of 38 at 0.8 eV and 29 at 2.0 eV. It is already over 1 at 0.3 eV, the lowest energy that is looked at, so no onset is given. A clear window, in which it stays under 1 just above the plasmon, is looked for only where the plasmon lies under 5 eV.", "At 633 nm, depending on the polarisation, it reflects 59% across c and 57% along c, a contrast of 2 points.", "The absorption of a small sphere of it in water has no strong, clear peak between 0.5 and 5 eV, but rises to 64 μm² per μm³ by 5 eV. The sphere's plasmon needs ε₁ near −3.5 and a small ε₂.", "From 2.01 eV to 2.15 eV, ε₁ is negative for one polarisation and positive for another, and that is the widest of several such stretches. But to count as hyperbolic it has to be larger in size than ε₂ in both, and no such range is 0.05 eV wide. Within that stretch it comes nearest at 2.07 eV, where ε is −2.0 + 29i across c and 2.0 + 29i along c."]}, "run_times": {"this_property": ["r²SCAN single point with independent-particle optics (5 atoms, 640 k-points, 48 empty bands): 7.1 min on 4 vCPUs (AMD EPYC)."]}}